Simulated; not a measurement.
{"subject": "Segregation of Sb in place of Si to the coincidence interface of tetragonal MoSi2(110) with Ta-terminated WC-type TaN(0001)", "series": ["Guests in place of Si at the coincidence interface of tetragonal MoSi2(110) with Ta-terminated WC-type TaN(0001), in which the guest changes", "Sb in place of Si at the interfaces of MoSi2 (C11b), in which the other material or the faces that meet changes"], "method": "Plane-wave PAW r²SCAN, at a cutoff of 510 eV, with no spin–orbit coupling, zero-point energy or entropy. The periodic cell has 135 sites and one guest for every 0.71 nm² of the interface, 9.0 Å from its images. Its size is fixed, and its second interface, whose atoms are held, is 13.6 Å away across the MoSi2. The learned potential PET-MAD proposed forms at the interface from 80 starts. r²SCAN relaxed 8 of those forms, mostly the likeliest to be lowest. The perfect crystal, in a cell of 81 sites, was searched likewise. Throughout, the perfect crystal included, the guest replaces one Si atom. It may prefer another sort of site, which isn't compared here. A guest beside a vacancy wasn't tried, and a large one may lie lower there. Nor was it tried on the sites of the TaN or inside that, where it may lie lower. Relaxations ran to 0.015 eV/Å, looser than the program's default, on 6 k-points with a Gaussian smearing of 0.25 eV. Each energy is a single point on 34 k-points, at a smearing of 0.15 eV, with a search for lower electronic states, extrapolated to no smearing. In those the program solves a few k-points and interpolates to the rest, which isn't its default, and the search's trials take a coarser mesh. The other cells' meshes are about as dense. The other methods are such single points on r²SCAN's lowest structures, scaled to their own volume of MoSi2: PBEsol (480 eV, lengths × 0.9978) and RPBE (480 eV, lengths × 1.0101). Neighbours are an element's atoms up to 1.25 times as far as its nearest. A segregation energy is a form's energy less that of the guest's lowest form in the perfect crystal, so a negative one means that the interface binds it. The perfect crystal's lowest form was also relaxed in r²SCAN in a cell of 432 sites. That changes its lowest energy by -0.06 eV in r²SCAN, -0.06 eV in PBEsol and -0.06 eV in RPBE, and the segregation energies count from there. Whether the guest would dissolve or precipitate isn't tested.", "known_errors": "In our tests on 6 cases at interfaces, twice the area moved the lowest segregation energy by 0.04 eV on average (8% of the mean size, and at most 0.11 eV), and the change in the work of separation by 0.07 eV on average (8% of the mean size, and at most 0.18 eV). Harder searches on other potentials found a form over 0.05 eV lower, in the bulk or at the interface, in none of 20 random cases, and on the faces in 4 of 20. None of those tests had a compound wire or SiO2. In MoSi2 and WSi2 a defect's energy can converge slowly with the cell's size. So a weak binding's sign may differ at a lower coverage. ", "lab_check": "Too few measurements could be compared to pass or fail our segregation energies at interfaces. Against the only one, a loosely measured enthalpy at Al's interface with Al₂O₃, r²SCAN bound the guest too weakly, by 57% of the measured size.", "clean_interface": {"method": "r²SCAN", "surface_cells_of_wire_and_partner": [4, 9], "angle_between_their_shortest_lattice_vectors_deg": 0.1, "wire_strain_percent": 0, "partner_principal_strains_percent": [2.8, 2.5], "wire_thickness_A": 13.6, "partner_thickness_A": 11.0, "wire_atoms_in_a_full_layer": 12, "wire_atoms_added_at_the_interface": 0, "wires_outer_layers": [{"atoms": 12, "spacing_from_the_partners_first_layer_A": 2.36}], "pairs_across_the_interface": {"Mo-N": {"shortest_A": 3.85}, "Mo-Ta": {"shortest_A": 2.56, "within_3.89_A": {"pairs_per_nm2": 24.0, "mean_A": 3.26}}, "Si-N": {"shortest_A": 3.72}, "Si-Ta": {"shortest_A": 2.53, "within_3.37_A": {"pairs_per_nm2": 25.4, "mean_A": 2.82}}}, "work_of_separation_J_m2": 4.58, "work_of_parting_one_layer_within_the_wire_J_m2": 3.77, "found_by": "learned potentials' searches over translations and the number of the wire's formula units, with the lowest forms relaxed in r²SCAN. The orientation and termination were chosen, and the interface was kept sharp."}, "in_the_perfect_crystal": [{"form": "in place of Si", "r²SCAN": {"site_without_the_guest": {"neighbours": "9 Si at a mean 2.88 Å and 5 Mo at a mean 2.60 Å", "Voronoi_volume_A3": 13.4}, "guest_to_neighbours_A": {"Mo": [2.65, 2.67, 2.67, 2.67, 2.67], "Si": [2.69, 2.72, 2.72, 2.72, 2.72, 3.22, 3.22, 3.22, 3.22]}, "guest_Voronoi_volume_A3": 14.5, "largest_move_of_the_host_A": 0.11, "guest_Bader_charge_e": -0.04}}], "at_the_interface": [{"form": "in place of Si, 1.0 Å from the plane", "such_places_per_nm2": 1.41, "r²SCAN": {"site_without_the_guest": {"neighbours": "4 Si at a mean 2.63 Å, 4 Mo at a mean 2.68 Å and 3 Ta at a mean 2.85 Å", "Voronoi_volume_A3": 14.4}, "guest_to_neighbours_A": {"Si": [2.65, 2.65, 2.8, 2.89, 3.29], "Mo": [2.69, 2.71, 2.73, 2.81], "Ta": [2.77, 2.81, 3.1]}, "guest_Voronoi_volume_A3": 15.6, "largest_move_of_the_host_A": 0.17, "guest_Bader_charge_e": -0.33, "segregation_energy_eV": -0.25}}, {"form": "in place of Si, 1.1 Å from the plane (the roomiest site)", "such_places_per_nm2": 1.41, "r²SCAN": {"site_without_the_guest": {"neighbours": "4 Si at a mean 2.64 Å, 4 Mo at a mean 2.65 Å and 2 Ta at a mean 2.76 Å", "Voronoi_volume_A3": 14.5}, "guest_to_neighbours_A": {"Si": [2.64, 2.74, 2.78, 2.79, 3.27], "Mo": [2.66, 2.71, 2.72, 2.8], "Ta": [2.74, 2.91, 3.27]}, "guest_Voronoi_volume_A3": 15.7, "largest_move_of_the_host_A": 0.16, "guest_Bader_charge_e": -0.29, "segregation_energy_eV": -0.22}}, {"form": "in place of Si, 3.4 Å from the plane", "such_places_per_nm2": 1.41, "r²SCAN": {"site_without_the_guest": {"neighbours": "5 Mo at a mean 2.61 Å and 6 Si at a mean 2.73 Å", "Voronoi_volume_A3": 13.6}, "guest_to_neighbours_A": {"Mo": [2.64, 2.66, 2.66, 2.67, 2.74], "Si": [2.7, 2.7, 2.7, 2.79, 2.82, 3.25, 3.27, 3.27, 3.3]}, "guest_Voronoi_volume_A3": 14.9, "largest_move_of_the_host_A": 0.19, "guest_Bader_charge_e": -0.08, "segregation_energy_eV": -0.13}}, {"form": "in place of Si, 1.1 Å from the plane", "such_places_per_nm2": 1.41, "r²SCAN": {"site_without_the_guest": {"neighbours": "4 Mo at a mean 2.62 Å, 4 Si at a mean 2.65 Å and 3 Ta at a mean 2.93 Å", "Voronoi_volume_A3": 14.3}, "guest_to_neighbours_A": {"Mo": [2.63, 2.67, 2.7, 2.78], "Ta": [2.71, 2.92, 3.32], "Si": [2.72, 2.75, 2.75, 2.78, 3.25, 3.31]}, "guest_Voronoi_volume_A3": 15.5, "largest_move_of_the_host_A": 0.15, "guest_Bader_charge_e": -0.3, "segregation_energy_eV": -0.11}}, {"form": "in place of Si, 1.1 Å from the plane", "such_places_per_nm2": 1.41, "r²SCAN": {"site_without_the_guest": {"neighbours": "4 Si at a mean 2.62 Å, 4 Mo at a mean 2.64 Å and 2 Ta at a mean 2.75 Å", "Voronoi_volume_A3": 14.3}, "guest_to_neighbours_A": {"Si": [2.62, 2.74, 2.76, 2.85], "Mo": [2.65, 2.7, 2.73, 2.74], "Ta": [2.72, 2.9, 3.31]}, "guest_Voronoi_volume_A3": 15.6, "largest_move_of_the_host_A": 0.18, "guest_Bader_charge_e": -0.28, "segregation_energy_eV": -0.11}}, {"form": "in place of Si, 1.1 Å from the plane", "such_places_per_nm2": 1.41, "r²SCAN": {"site_without_the_guest": {"neighbours": "4 Mo at a mean 2.60 Å, 5 Si at a mean 2.79 Å and 3 Ta at a mean 2.91 Å", "Voronoi_volume_A3": 14.4}, "guest_to_neighbours_A": {"Mo": [2.62, 2.68, 2.69, 2.73], "Si": [2.71, 2.76, 2.79, 2.83, 3.24, 3.33], "Ta": [2.72, 2.9, 3.29]}, "guest_Voronoi_volume_A3": 15.6, "largest_move_of_the_host_A": 0.13, "guest_Bader_charge_e": -0.3, "segregation_energy_eV": -0.08}}, {"form": "in place of Si, 3.5 Å from the plane (the tightest site)", "such_places_per_nm2": 1.41, "r²SCAN": {"site_without_the_guest": {"neighbours": "5 Si at a mean 2.57 Å and 5 Mo at a mean 2.60 Å", "Voronoi_volume_A3": 13.0}, "guest_to_neighbours_A": {"Si": [2.58, 2.66, 2.7, 2.7, 2.72, 3.18, 3.2], "Mo": [2.64, 2.65, 2.66, 2.66, 2.67]}, "guest_Voronoi_volume_A3": 14.2, "largest_move_of_the_host_A": 0.15, "guest_Bader_charge_e": -0.07, "segregation_energy_eV": 0.38}}], "lowest_form": {"segregation_energy_eV": {"r²SCAN": -0.25, "PBEsol": -0.27, "RPBE": -0.25}, "agreement": "The methods agree on the sign. In r²SCAN, PBEsol and RPBE the interface binds the guest. They span 0.02 eV, or 7% of the largest."}, "cohesion": {"method": "The cell is parted between its two materials by 13 Å of vacuum, with a dipole correction, and relaxed. The change in the work of separation is the guest's energy on the faces less that in its lowest form at the interface (Rice and Wang's measure), so a positive one strengthens it and a negative one embrittles it. This is ideal brittle parting, with no plasticity, and it matters only as far as the guest gathers there. r²SCAN relaxed 2 of the potential's forms on the faces. The two materials stay joined at the cell's second interface.", "lab_check": "This sort missed its lab check, of the sign of a guest's effect on adhesion. With the guest in the lowest form that counted on either face, r²SCAN (in some cases r²SCAN+rVV10) had the right sign in 12 of 13 cases where it lowers a measured adhesion, and in 6 of 11 where it raises one (3 of 11 before we found values on oxides' faces unsound, and stopped counting them). With the guest kept on the wire's face those were 9 of 13 and 9 of 11. Most of the measurements are loose, and a bare face can be far more reactive than a real one.", "doubts": ["Some of these results are doubtful; see the notes after them."], "with_the_guest_on_the_face_of_the_wire": {"form": "in place of Si, 1.3 Å beyond the outermost plane of the face of MoSi2", "r²SCAN": {"site_without_the_guest": {"neighbours": "4 Si at a mean 2.61 Å and 4 Mo at a mean 2.61 Å"}, "guest_off_that_site_A": 1.34, "guest_to_neighbours_A": {"Si": [2.82, 3.02, 3.02], "Mo": [2.96, 2.96, 3.04]}, "largest_move_of_the_host_A": 0.08, "guest_Bader_charge_e": -0.17, "change_in_work_function_eV": 0.3, "segregation_energy_eV": -2.56}, "change_in_work_of_separation_eV_per_guest": {"r²SCAN": -2.3, "PBEsol": -2.01, "RPBE": -2.23}, "at_this_coverage": {"r²SCAN": {"J_m2": -0.52, "percent_of_the_clean_work": -11.4}}, "agreement": "The methods agree on the sign. In r²SCAN, PBEsol and RPBE it lowers the work of this parting, which isn't the easiest. They span 0.29 eV, or 13% of the largest."}, "with_the_guest_on_the_face_of_the_other_material": {"form": "2.2 Å beyond the outermost plane of the face of TaN, with one Si site left empty on the other face", "r²SCAN": {"site_without_the_guest": {"neighbours": "4 Si at a mean 2.61 Å and 4 Mo at a mean 2.61 Å"}, "guest_to_neighbours_A": {"Ta": [2.82, 2.83, 2.83], "N": [3.61]}, "largest_move_of_the_host_A": 0.07, "guest_Bader_charge_e": -0.66, "change_in_work_function_eV": 0.05, "segregation_energy_eV": -3.63}, "change_in_work_of_separation_eV_per_guest": {"r²SCAN": -3.37, "PBEsol": -2.75, "RPBE": -3.28}, "at_this_coverage": {"r²SCAN": {"J_m2": -0.76, "percent_of_the_clean_work": -16.7}}, "agreement": "The methods agree on the sign. In r²SCAN, PBEsol and RPBE it lowers the work of separation of the interface. They span 0.62 eV, or 18% of the largest."}, "notes_on_the_results": {"doubts": ["In r²SCAN, on the faces, the cell without the guest is magnetic, which may be an artefact.", "The clean MoSi2 parts more easily within itself, so this isn't where the joint would break, and its own atoms may also gain by staying on the other face."]}}, "structure": {"about": "The lowest form at the interface, relaxed in r²SCAN, in Å, from the guest outwards. The interface is normal to z.", "cell": [[9.035, 0.0, 0.0], [4.496, 7.837, 0.0], [-0.118, 0.205, 24.664]], "atoms": "Sb 0.00 0.00 0.00; Si 2.40 1.12 -0.10; Si -2.38 1.17 -0.10; Mo -2.26 -1.44 -0.25; Mo 2.28 -1.44 -0.27; Mo 0.00 2.72 -0.23; Ta 1.57 -0.38 2.25; Si 0.05 -2.77 -0.46; Ta -1.60 -0.40 2.27; Mo 1.14 0.59 -2.50; Si -1.15 -0.75 -2.54; Ta -0.02 2.09 2.29; Si -1.12 1.90 -2.44; Si 1.16 -2.02 -2.55; Ta -0.03 -2.98 2.07; N -0.02 0.43 3.70; Si 1.12 3.19 -2.46; Mo -3.37 0.57 -2.50; Si 3.36 -0.76 -2.56; Ta 2.94 2.28 2.17; Mo -1.12 -3.36 -2.52; Ta -3.02 2.29 2.19; N 1.51 -2.13 3.60; N -1.53 -2.13 3.61; Si -2.31 3.83 -0.15; Si 2.33 3.83 -0.15; Si -4.53 -0.15 -0.48; Si 3.39 1.88 -2.50; Si -3.38 -2.06 -2.49; N 3.01 0.51 3.63; Si 0.01 -0.07 -4.75; N -3.04 0.50 3.64; Ta -3.11 -3.00 2.14; Ta -4.51 -0.34 2.07; N 1.46 3.10 3.64; N -1.52 3.09 3.64; Mo 4.51 2.49 -0.26; Si -4.53 -2.61 -0.12; Ta 1.49 -0.40 5.06; Ta -1.52 -0.40 5.07; Mo 0.00 2.53 -4.75; Si 2.24 1.22 -4.75; Si -2.27 1.22 -4.77; Mo -2.26 -1.39 -4.76; Mo 2.26 -1.39 -4.77; Si -0.01 -2.71 -4.77; Ta -0.02 2.22 5.07; Ta -0.01 -3.00 5.01; N -4.52 -2.12 3.61; Ta 2.99 2.23 5.04; Ta -3.03 2.23 5.04; Si -2.25 3.84 -4.75; N -0.02 0.48 6.49; N 4.49 3.09 3.59; Si 2.25 3.84 -4.77; Si -4.50 -0.07 -4.77; Ta -3.02 -3.00 5.03; Ta -4.53 -0.38 5.02; Si 5.64 3.17 -2.50; N 1.49 -2.14 6.45; N -1.52 -2.13 6.47; Ta -5.94 -3.02 2.16; Mo -5.64 -3.34 -2.51; Mo 4.51 2.53 -4.76; Si -4.53 -2.71 -4.76; Mo 1.13 0.56 -7.00; Si -1.15 -0.75 -7.01; N 3.01 0.49 6.47; N -3.03 0.48 6.48; N -1.53 3.09 6.47; N 1.49 3.09 6.48; Si -1.13 1.89 -7.03; Si 1.15 -2.04 -7.03; Si 1.10 3.17 -7.02; Mo -3.40 0.57 -7.02; Si 3.37 -0.75 -7.04; Mo -1.12 -3.35 -7.02; Si 3.40 1.89 -7.01; Ta 1.49 -0.38 7.89; Si -3.38 -2.04 -7.01; Ta -1.52 -0.39 7.94; N -4.52 -2.12 6.45; Ta -0.02 2.22 7.92; Ta -6.03 -3.00 5.02; Ta -0.01 -3.00 7.87; N 4.49 3.09 6.46; Ta -3.03 2.22 7.90; Ta 3.00 2.22 7.92; Ta -3.02 -3.00 7.91; Ta -4.52 -0.39 7.90; Si 0.02 -0.08 -9.22; N 0.00 0.49 9.34; Si 5.63 3.18 -7.01; Si 2.22 1.20 -9.22; N 1.45 -2.11 9.23; Mo -0.01 2.51 -9.27; Mo -5.64 -3.35 -7.02; Mo -2.27 -1.39 -9.25; Si -2.28 1.22 -9.29; Mo 2.27 -1.40 -9.30; Si 0.01 -2.70 -9.30; N -1.51 -2.14 9.34; N 3.03 0.48 9.31; N -3.03 0.48 9.35; N -1.52 3.11 9.30; N 1.50 3.10 9.32; Si 4.51 -0.09 -9.28; Si -2.25 -4.00 -9.29; Ta -6.03 -3.00 7.87; N -4.52 -2.14 9.30; Mo 4.51 2.54 -9.27; Si -4.51 -2.71 -9.31; N 4.51 3.08 9.31; Ta 1.52 -0.37 10.71; Ta -1.50 -0.41 10.87; Ta 0.02 2.30 10.76; Ta -0.01 -3.03 10.70; Si -1.09 -0.75 -11.29; Ta -2.97 2.22 10.76; Ta 3.04 2.22 10.86; Mo 1.08 0.55 -11.50; Ta -3.06 -3.08 10.79; Ta -4.51 -0.44 10.76; Si -1.17 1.81 -11.61; Si 3.34 1.85 -11.29; Si 1.19 -2.07 -11.74; Mo -3.45 0.59 -11.51; Mo -1.14 -3.31 -11.52; Si 1.18 3.10 -11.62; Si 3.29 -0.71 -11.64; Si 6.78 3.83 -9.33; Si -3.35 -1.95 -11.61; Ta -6.13 -2.92 10.65; Mo -5.53 -3.43 -11.52; Si 5.57 3.23 -11.63"}, "run_times": ["relaxations with the learned potential PET-MAD, which propose the guest's sites, 3 runs (81 to 135 atoms): 55 to 325 s each on 16 vCPUs (AMD EPYC).", "r²SCAN relaxation, 14 runs (81 to 135 atoms): 67 to 1,572 s each on 8 vCPUs (AMD EPYC, Intel Xeon).", "r²SCAN single point, with a search for lower electronic states, in the DFT code, 4 runs (81 atoms): 229 to 360 s each on 8 vCPUs (AMD EPYC).", "PBEsol stresses of the perfect crystal, for its lattice, in the DFT code (3 atoms): 20 s on 16 vCPUs (AMD EPYC).", "PBEsol single point, with a search for lower electronic states, in the DFT code, 4 runs (81 atoms): 78 to 279 s each on 8 vCPUs (AMD EPYC).", "RPBE stresses of the perfect crystal, for its lattice, in the DFT code (3 atoms): 19 s on 16 vCPUs (AMD EPYC).", "RPBE single point, with a search for lower electronic states, in the DFT code, 4 runs (81 atoms): 99 to 208 s each on 8 vCPUs (AMD EPYC).", "r²SCAN single point, with a search for lower electronic states, in the DFT code (135 atoms): 815 s on 16 vCPUs (AMD EPYC).", "r²SCAN single point, with a search for lower electronic states, in the DFT code, 11 runs (135 to 432 atoms): 42 to 198 s each on one H100.", "PBEsol single point, with a search for lower electronic states, in the DFT code (135 atoms): 297 s on 16 vCPUs (Intel Xeon).", "PBEsol single point, with a search for lower electronic states, in the DFT code, 2 runs (135 atoms): 23 to 97 s each on one H200.", "RPBE single point, with a search for lower electronic states, in the DFT code (135 atoms): 401 s on 16 vCPUs (AMD EPYC).", "RPBE single point, with a search for lower electronic states, in the DFT code, 2 runs (135 atoms): 31 to 83 s each on one H200.", "r²SCAN relaxation, in which at least one calculation stopped for want of memory, 3 runs: 716 to 1,045 s each on 8 vCPUs (AMD EPYC, Intel Xeon).", "r²SCAN relaxation (135 atoms): 16 s on one H200.", "r²SCAN relaxation, 2 runs (135 atoms): 470 to 601 s each on 16 vCPUs (AMD EPYC, Intel Xeon).", "r²SCAN single point, with a search for lower electronic states, in the DFT code (135 atoms): 166 s on one H200.", "PBEsol single point, with a search for lower electronic states, in the DFT code, 4 runs (135 to 432 atoms): 20 to 79 s each on one H100.", "RPBE single point, with a search for lower electronic states, in the DFT code, 4 runs (135 to 432 atoms): 22 to 81 s each on one H100.", "rev-vdW-DF2 stresses of the perfect crystal, for its lattice, in the DFT code (3 atoms): 36 s on 16 vCPUs (Intel Xeon).", "rev-vdW-DF2 single point, with a search for lower electronic states, in the DFT code, 2 runs (81 atoms): 112 to 117 s each on 8 vCPUs (AMD EPYC).", "r²SCAN relaxation (432 atoms): 17 s on one H100.", "rev-vdW-DF2 single point, with a search for lower electronic states, in the DFT code, 2 runs (432 atoms): 22 to 34 s each on one H100."]}